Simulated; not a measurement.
{"material": "Fm-3m NdSe(100) on P4/mmm MnPd(001)", "family": "joints between two conductors", "design": {"substrate": "MnPd", "film": "NdSe", "fit": 1}, "method": "One abrupt interface between two stoichiometric slabs in vacuum, at 0 K, with the film strained to the substrate. Indices are on the axes of each space group's standard setting. Each crystal was relaxed beforehand in r²SCAN+rVV10 in VASP. The learned potential PET-MAD ranked its faces and endings, and with D3 chose the arrangement, and but for magnetic metals and some other magnets set the film's thinning and inner displacements and each slab's far face, which DFT holds as they are. r²SCAN+rVV10 in our DFT code (PAW, 480 eV, dipole correction) relaxed up to 6 Å on each side of the interface, and the same atoms of each slab alone, for up to three pairs of endings. The values are those of the pair with the highest work of separation less the cost of its two cuts, which is the potential's less what the bare slabs gain in DFT.", "check_against_measurements": {"summary": "The works were compared with published values for 30 pairs. The 6 pairs of solid elements, whose values rest on estimated surface energies, were 0.27 J/m² off (root mean square), but the 24 of a metal on a carbide, nitride or boride, mostly measured as liquid drops and then raised by 28% (the median by which the solid metals' calculated surface energies exceed their liquids' measured surface tensions), were 1.3 J/m² too high on average, and their differences hardly beat predicting none (1.15 against 1.26 J/m²). The work functions of 41 faces, nearly all of elements, were 0.31 eV off, and 0.11 eV too low on average. Works between other compounds, and the distance, are unchecked. About a fifth of the library was added after this comparison: most of its magnets, ordered alloys and semimetals, every crystal of over 24 atoms, and those with Pr, Nd or a noble gas.", "properties": {"work of separation": {"bar": "missed, with an error in a change of 1.18 J/m², against a bar of 0.45 and 1.44 for predicting no change", "least_change_taken_as_resolved": "1.45 J/m²"}, "contact potential": {"bar": "missed, with an error in a change of 0.41 eV, against a bar of 0.30 and 0.82 for predicting no change", "least_change_taken_as_resolved": "0.45 eV"}}}, "warnings": ["r²SCAN often makes a magnetic metal's moments too large, as it may MnPd's.", "The 4f electrons of Nd are held in the core, as for a trivalent atom, by pslibrary's PAW files with an added f projector that was set by agreement with VASP.", "Nothing tests how far the two crystals would react in time, or whether this interface could be grown. Other faces, endings or oxygen contents can give very different values."], "substrate": {"formula": "MnPd", "space_group": "P4/mmm", "lattice_lengths_A": [2.842, 2.842, 3.6], "face": "(001)", "cells_in_the_ending": 1, "outer_planes_before_relaxing": "Pd₂, Mn₂ at 1.8 Å", "on_the_relaxed_bare_face": "each element's outermost atom lies at a depth of 0.0 Å for Pd and 1.7 Å for Mn", "bare_work_function_eV": 4.66}, "film": {"formula": "NdSe", "space_group": "Fm-3m", "lattice_lengths_A": [5.956, 5.956, 5.956], "face": "(100)", "cells_in_the_ending": 1, "outer_planes_before_relaxing": "NdSe, NdSe at 3.0 Å", "on_the_relaxed_bare_face": "each element's outermost atom lies at a depth of 0.0 Å for Se and 0.6 Å for Nd", "note": "The lattice lengths are the unstrained crystal's, and the bare levels the strained film's.", "bare_work_function_eV": 2.99}, "fit": "1 cell of NdSe(100) on 1 of MnPd(001), with [01-1] along [110], in 16.1 Å² and 24 atoms; the film is strained by −4.6% and −4.6% in the plane and +0.9% along its normal", "values": {"work_of_separation_J_per_m2": 2.23, "shortest_distance_across_A": 3.0, "contact_potential_eV": -1.67}, "standard_errors": {}, "definitions": {"work_of_separation_J_per_m2": "The energy to part the interface into two relaxed slabs, with the film still strained.", "shortest_distance_across_A": "The shortest distance between an atom of the substrate and one of the film.", "contact_potential_eV": "The film's work function less the substrate's, on the bare faces that join."}, "search": ["the learned potential PET-MAD, with D3's dispersion, relaxed 32 placings of 2 pairs of endings, and has a work of separation of 2.26 J/m² for this one", "MnPd ends, before relaxing and in one cell of its face, in Pd₂, Mn₂ at 1.8 Å", "NdSe ends, before relaxing and in one cell of its face, in NdSe, NdSe at 3.0 Å", "the potential has no spin, and was given V in place of Mn and La in place of Nd", "in the search, magnetic MnPd kept its bulk's structure throughout"], "other_endings": ["in the same DFT with MnPd ending in Mn₂, Pd₂ at 1.8 Å, which ranks 1.16 J/m² behind: contact potential −1.43 eV and work of separation 1.21 J/m², with a bare work function of 4.42 eV for MnPd and Se–Mn nearest across (its joined cell's furthest atom, of Nd, moved 0.28 Å)"], "bonding": "shortest distance across 3.00 Å (Nd–Pd, the film's atom first); contacts within 1.17 times their covalent radii and 0.7 Å of both atoms' shortest: Nd–Pd 24.8 per nm² at 3.00–3.14 Å", "magnetism": ["bulk MnPd is antiferromagnetic, with 4.1 µB on Mn, which came lowest from 6 collinear starts in VASP's r²SCAN before it was relaxed, by 89 meV for each magnetic atom; longer and non-collinear orders weren't tried, and the real crystal's may differ", "in our DFT code's spheres, which differ from VASP's, its magnetic atoms nearest the interface have 4.0 to 4.2 µB on Mn, against 4.0 µB on Mn at the bare face; inside the slab they have 4.1 µB on Mn", "MnPd's cells are counted as magnetic ones, and its slab's moments needn't cancel", "with spins started as in the bulk, the joined cell has 0.6 µB, and its parts 0.0"], "moments_of_the_structures_atoms_bohr_magnetons": [4.3, -4.3, -0.0, -0.0, 4.11, -4.11, 0.0, 0.0, 4.12, -4.1, 0.02, 0.02, 4.15, -3.99, 0.03, 0.03, 0.0, -0.0, 0.0, 0.0, 0.0, 0.0, 0.09, 0.01], "structure": {"cell_A": [[4.019, 0.0, 0.0], [0.0, 4.019, 0.0], [0.0, 0.0, 40.32]], "symbols": "Mn Mn Pd Pd Mn Mn Pd Pd Mn Mn Pd Pd Mn Mn Pd Pd Nd Se Nd Se Nd Se Nd Se", "substrate_atoms": 16, "positions_from_the_learned_potential_A": [[0.0, 0.0, 7.44], [2.01, 2.01, 7.44], [2.01, 0.0, 9.24], [0.0, 2.01, 9.24], [0.0, 0.0, 11.04], [2.01, 2.01, 11.04], [2.01, 0.0, 12.84], [0.0, 2.01, 12.84], [0.0, 0.0, 14.64], [2.01, 2.01, 14.64], [2.01, 0.0, 16.44], [0.0, 2.01, 16.44], [0.0, 0.0, 18.24], [2.01, 2.01, 18.24], [2.01, 0.0, 20.04], [0.0, 2.01, 20.04], [1.79, 1.93, 32.4], [3.8, 3.94, 32.88], [3.8, 3.94, 29.52], [1.79, 1.93, 29.47], [1.78, 1.93, 26.41], [3.79, 3.94, 26.39], [3.8, 3.94, 22.39], [1.79, 1.93, 23.44]], "relaxed_positions_A": [[0.0, 0.0, 7.44], [2.01, 2.01, 7.44], [2.01, 0.0, 9.24], [0.0, 2.01, 9.24], [0.0, 0.0, 11.04], [2.01, 2.01, 11.04], [2.01, 0.0, 12.84], [0.0, 2.01, 12.84], [0.0, 0.0, 14.64], [2.01, 2.01, 14.64], [2.0, -0.0, 16.46], [-0.01, 2.0, 16.46], [-0.03, -0.01, 18.26], [1.99, 2.0, 18.33], [1.97, -0.01, 20.05], [-0.03, 2.0, 20.05], [1.8, 1.94, 32.26], [3.81, 3.95, 32.73], [3.81, 3.94, 29.38], [1.8, 1.94, 29.32], [1.8, 1.94, 26.43], [3.81, 3.95, 26.26], [3.88, 3.97, 22.37], [1.85, 1.95, 23.45]], "largest_force_eV_per_A": 0.055}, "run_times": ["structure search with the learned potential PET-MAD and D3 (24 atoms): 87 s on 16 vCPUs (AMD EPYC).", "r²SCAN+rVV10 relaxation of a slab in our DFT code, 5 runs (8 to 24 atoms): 35 to 130 s each on 16 vCPUs (AMD EPYC, Intel Xeon).", "r²SCAN+rVV10 single point of a slab in our DFT code, 5 runs (8 to 24 atoms): 10 to 181 s each on 16 vCPUs (AMD EPYC, Intel Xeon)."]}